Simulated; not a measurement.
{"formula": "MgAl2C2", "space_group": "P-3m1", "property": "point defect", "of": {"defect": "Mg on Al's site"}, "method": {"name": "HSE06 supercell at one k-point, with the atoms held where r²SCAN left them after a search in PBEsol, and corrected for its size", "program": "VASP 6.6.1, with our DFT code for the band gap and the permittivities, and pydefect 0.10.1 for the correction", "known_error": "This sort of defect wasn't checked systematically, but donors' levels deeper than 0.1 eV were 0.3 eV from measured ones on average, and anion vacancies' 0.5 eV; it binds localised holes less deeply than our study in r²SCAN, by up to 2 eV in the widest gaps."}, "notes": ["Charges from +1 to −1 were calculated, in a supercell of 90 atoms whose images lie 10.1 Å apart. There, at one mean-value k-point, away from Γ, VASP relaxed eight defect structures with PBEsol, and then, with r²SCAN, the best at each charge that the defect held. A relaxation stops, often at its first step in the second functional, once it is predicted to gain under 4 meV more in the first or 8 meV in the second, and that gain is counted. One that runs out of steps may have up to 50 meV left. The size correction (after Kumagai and Oba) uses a static permittivity of 15 to 30 by axis.", "Only the nearest neighbours are listed, so longer bonds may be left out.", "The remaining notes are on the crystal's structure and ground state.", "The gap in r²SCAN is typically 20 to 30% too narrow, by our tests."], "caution": "Some of these results are doubtful; see the notes after them.", "structure": {"cell": {"a": 3.373, "c": 5.785}, "sites": [["Mg", "1a", 0, 0, 0], ["Al", "2d", "1/3", "2/3", 0.3506], ["C", "2d", "1/3", "2/3", 0.7296]], "relaxed_in": "r²SCAN", "starting_structure": "a measured one from the Crystallography Open Database"}, "values": {"host_band_gap_eV": 2.49, "stable_charges": [0, -1], "further_charges_may_be_stable": true, "transition_levels": [{"charges": "0/-1", "above_valence_band_eV": null, "below_conduction_band_eV": null}]}, "ground_state": {"method": "r²SCAN", "program": "our DFT code", "energy_above_hull_meV_per_atom": 0, "magnetic_order": "none"}, "notes_on_the_results": {"notes": ["VASP then ran HSE06 on three of the defect's structures and on the perfect cell, with the atoms held. Those are the states that were stable in r²SCAN or might become so, and the hybrid hasn't tested any other charge. The valence-band top is the perfect cell's highest level, moved by r²SCAN's step from its k-point to the true top, and the gap of 2.5 eV is HSE06's by our DFT code.", "A carrier is widely spread in the hybrid. In so small a cell its exchange with itself and the size correction then make its level too deep, so that isn't settled. In our tests such acceptors came out 0.15 to 0.35 eV deeper than measured.", "As the Fermi level rises through the gap, the defect's charge goes from 0 to −1. (0/−1) isn't settled, and came out 0.04 eV above the valence-band top and 2.45 eV below the conduction-band bottom. No positive state was found to be stable in the gap (but no starting structure put a second hole into the first one's distortion).", "Counting from the valence-band top, the study from r²SCAN's energies, in the same gap, has (0/−1) at 0.24 eV. That study's energy at a charge of 0 isn't plain r²SCAN's, whose self-interaction tends to spread a carrier. The trapped hole's energy is taken from its orbital, as calculated in the same structure without that carrier.", "At a charge of −1, it has 4 C at 2.10 to 2.33 Å, where Al had 4 C at 2.00 to 2.19 Å. At a charge of 0, with one unpaired electron and 34% of the atoms' spin on five C, it has 4 C at 2.10 to 2.33 Å, where Al had 4 C at 2.00 to 2.19 Å.", "At a charge of 0 a carrier has a wide orbital, which in so small a cell gains up to 0.13 eV too much by exchange with itself, so it may be bound that much less.", "HSE06 often makes so wide a gap too narrow, by a few tenths of an eV or, in the widest, by over 2 eV, so levels may lie further from one edge or both than is given, and one just inside the true gap may be missed."]}, "run_times": {"this_property": ["Our DFT code, r²SCAN single point (5 atoms, 196 k-points): 5 s on 4 vCPUs (AMD EPYC).", "Our DFT code, HSE06 single point with band energies (5 atoms, 196 k-points, bands at 3 k-points): 16 s on 16 vCPUs (AMD EPYC).", "Our DFT code, r²SCAN single point with band energies (5 atoms, 375 k-points, bands at 4 k-points): 3 s on 4 vCPUs (Intel Xeon 6975P-C).", "Our DFT code, r²SCAN DFPT Γ-point phonons, permittivity and Born charges with their ground state (5 atoms, 196 k-points, further k-points of its own for the field's response): 10 s on 4 vCPUs (AMD EPYC 9R45).", "pydefect, finite-size charge corrections, 12 runs: 2 to 3 s each on 4 vCPUs, summing to 27 s.", "Its runs, timed or not, include those on the perfect crystal, and the semilocal search for the defect's structures."]}}